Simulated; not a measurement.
{"formula": "Hf3Te4", "space_group": "P6_3/m", "property": "electric field gradients and quadrupole couplings", "method": {"name": "r²SCAN+rVV10", "program": "our DFT code", "known_error": "In our tests on 74 crystals, 83 quadrupole couplings of various elements lay typically 10% from the measured ones, and within 25% four times in five, though small ones can be far off."}, "notes": ["The gradients are for atoms at rest. Vzz is the tensor's principal value of largest size. A coupling is the size of eQVzz/h, for the isotope's tabulated quadrupole moment Q (Stone, IAEA, INDC(NDS)-0833, 2021). A site's number counts its element's sites in the structure's order.", "Spin–orbit coupling is left out, which can move the gradients at and beside Hf and Te. In our tests it moved some heavy elements' by next to nothing, and Bi's in Bi₂Se₃ by over half."], "caution": "Some of these results are doubtful; see the notes after them.", "values": {"sites": {"Hf": {"Vzz_1e21_V_per_m2": 7.54, "asymmetry": 0.39, "Vzz_axis": "along c", "isotope": "177Hf", "quadrupole_coupling_size_MHz": 614, "highest_NQR_line_MHz": 130}, "Te1": {"Vzz_1e21_V_per_m2": 6.46, "asymmetry": 0.0}, "Te2": {"Vzz_1e21_V_per_m2": -6.03, "asymmetry": 0.29}}}, "structure": {"cell": {"a": 10.884, "c": 3.923}, "sites": [["Hf", "6h", 0.4911, 0.1234, 0.25], ["Te", "2c", "1/3", "2/3", 0.25], ["Te", "6h", 0.3406, 0.2869, 0.25]], "relaxed_in": "r²SCAN+rVV10", "starting_structure": "a calculated one from the Open Quantum Materials Database"}, "ground_state": {"method": "r²SCAN+rVV10", "program": "our DFT code", "energy_above_hull_meV_per_atom": 15, "magnetic_order": "none"}, "notes_on_the_results": {"notes": ["At Te1 and Te2, a coarser mesh of k-points may change the gradient by up to a quarter, or by 0.04 × 10²¹ V/m² where it is small.", "The remaining notes are on the crystal's structure and ground state.", "An estimate puts this formula's other structure higher. It rests on a stored DFT result in VASP's r²SCAN+rVV10, shifted by a fit to the scale of our DFT code's r²SCAN+rVV10. Only the shift depends on a structure that a learned potential relaxed."]}, "run_times": {"this_property": ["Our DFT code, r²SCAN+rVV10 single point with electric field gradients, 2 runs (14 atoms): 15 s (325 k-points) and 24 s (576 k-points) on 16 vCPUs (AMD EPYC)."]}}